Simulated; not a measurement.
{"formula": "BiMnO3", "space_group": "C2/c", "property": "the optical frequencies, with the atoms that move in each", "method": {"name": "lattice dynamics at Γ, starting from the crystal as relaxed in PBEsol", "program": "our DFT code", "run_in": "PBEsol", "as_run": ["Our DFT code calculated the vibrations at Γ by perturbation theory in PBEsol, for the relaxed crystal, in its magnetic order."], "in_general": "The harmonic frequencies at the zone centre of the primitive cell are calculated in the ground state's own method and magnetic order, for a metal or an insulator. They leave out the longitudinal shift, anharmonicity and the rest of the zone, so they can't show that a crystal is stable. Against 15 or more crystals' measurements, r²SCAN's and HSE06's highest frequency was typically 2 or 3% off, more if soft. Our DFT code gives the force constants, or VASP the forces on displaced atoms, from which our own scripts take them. The scripts impose the crystal's symmetry and the acoustic sum rule, and find the modes.", "caveats": ["The ground state's runs didn't search the filling of the open d or f shell, so a state of lower energy, perhaps with a gap, may have been missed."]}, "notes": ["Our DFT code calculated the vibrations at Γ by perturbation theory in PBEsol, for the relaxed crystal, in its magnetic order."], "structure": {"cell": {"a": 9.486, "b": 5.501, "c": 9.628, "beta": 108.75}, "sites": [["Bi", "8f", 0.1331, 0.2167, 0.6276], ["Mn", "4c", 0.25, 0.25, 0], ["Mn", "4e", 0, 0.236, 0.25], ["O", "8f", 0.0892, 0.1947, 0.0861], ["O", "8f", 0.1531, 0.4639, 0.3725], ["O", "8f", 0.1468, 0.0319, 0.8426]], "relaxed_in": "PBEsol", "starting_structure": "a calculated one from the Materials Project"}, "values": {"lowest_optical_vibration_at_Γ_in_cm⁻¹": 44, "highest_vibration_at_Γ_without_the_longitudinal_shift_in_cm⁻¹": 527}, "notes_on_the_results": {"notes": ["Optical vibrations at Γ in cm⁻¹, each with the element that has the largest share of its kinetic energy: 44 (79% Bi), 56 (74% Bi), 63 (86% Bi), 64 (82% Bi), 74 (50% Bi), 77 (55% O), 83 (83% Bi), 85 (64% Bi), 91 (95% Bi), 92 (93% Bi), 95 (95% Bi), 117 (71% O), 134 (39% Bi), 173 (54% O), 178 (54% O), 185 (80% O), 210 (47% O), 214 (57% O), 218 (55% O), 241 (60% Mn), 246 (95% O), 246 (87% O), 250 (82% O), 256 (71% O), 262 (50% O), 268 (86% O), 277 (78% O), 286 (53% Mn), 288 (62% Mn), 294 (60% Mn), 298 (51% O), 322 (51% Mn), 323 (63% O), 323 (69% O), 325 (86% O), 327 (71% Mn), 330 (98% O), 334 (93% O), 340 (51% Mn), 343 (50% O), 352 (92% O), 357 (88% O), 370 (90% O), 381 (91% O), 401 (87% O), 409 (99% O), 412 (83% O), 418 (97% O), 434 (85% O), 442 (96% O), 463 (99% O), 481 (93% O), 489 (97% O), 496 (96% O), 501 (96% O), 518 (91% O), 527 (87% O).", "Each element's frequency in cm⁻¹, if one of its atoms moved in every primitive cell, all in step, with the other atoms held, as a root mean square over sites and directions: Bi 105, Mn 284 and O 349. The root mean square of all the frequencies at Γ, with the three acoustic ones as zero, is 302 cm⁻¹."]}, "run_times": {"this_calculation": ["Our DFT code, PBEsol DFPT Γ-point phonons with their ground state (20 atoms, 405 k-points, spin-polarised): 2.9 h on 16 vCPUs (Intel Xeon)."]}}